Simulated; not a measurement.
{"formula": "Sr4N2AtBr", "space_group": "R-3m", "property": "relaxed structure and formation energy", "method": {"name": "r²SCAN+rVV10", "program": "our DFT code", "known_error": "On compounds with a large volume per atom in our tests, it missed measured formation enthalpies by 0.06 eV per atom and volumes by 1.7% on average."}, "notes": ["A learned potential took the relaxation's first steps, and DFT finished it. No distortion of lower symmetry was looked for, except any that an order of spins or orbitals brings, so the crystal may be unstable against one.", "The values with spin–orbit coupling rest on a further run, with no atom moved. All the others leave it out. In our tests on six compounds, our DFT code and VASP differed by 0.01 eV per atom on average in the coupling's effect on the formation energy.", "The hull is built from a list of measured and predicted phases of these elements, in the same method. Most of those were relaxed by a learned potential and then loosely by DFT, which in a few left the potential's cell as it was.", "A label such as Sr1 counts that element's sites, in the structure's order.", "Our list of phases has no other structure of this formula, so none was compared.", "Nearly all the compounds of At from which the hull is built are copies of like elements' compounds, so a missing competing phase is likelier than usual.", "Spin–orbit coupling, left out unless a result names it, is strong in At. In our r²SCAN tests it raised four astatides' formation energies by 0.2 eV per At atom, lowered KAtF₄'s by as much, and narrowed the astatides' gaps by up to 0.9 eV.", "Astatine has no stable isotope, so this crystal is radioactive.", "The gap in r²SCAN+rVV10 is typically 20 to 30% too narrow, by our tests.", "With spin–orbit coupling a gap in r²SCAN+rVV10 is usually too narrow, so it needn't be nearer the real one than the gap without."], "values": {"formation_energy_eV_per_atom": -1.386, "energy_above_hull_meV_per_atom": 4, "band_gap_eV": 2.2, "gap_is_direct": false, "least_direct_gap_eV": 2.25, "density_g_per_cm3": 5.36, "volume_Å3_per_atom": 25.89, "magnetic_order": "none", "formation_energy_with_spin_orbit_eV_per_atom": -1.357, "band_gap_with_spin_orbit_eV": 1.71, "least_direct_gap_with_spin_orbit_eV": 1.71, "dimensions_of_bonding": 3, "is_polar": false, "nearest_neighbours_Å": {"Sr–N": 2.64, "Sr–Br": 3.24, "Sr–At": 3.5}, "neighbours": {"Sr1": "3 N at 2.64 Å and 3 Br at 3.24 Å [SrN₃Br₃ octahedron, angles 76 to 97°]", "Sr2": "3 N at 2.65 Å, 3 Sr at 3.49 Å and 3 At at 3.50 Å [SrN₃At₃ octahedron, angles 69 to 97°]", "N": "6 Sr (3 at 2.64 and 3 at 2.65 Å)", "At": "6 Sr at 3.50 Å", "Br": "6 Sr at 3.24 Å"}, "lowest_mixture_of_other_formulas": [{"formula": "Sr2NBr", "space_group": "R-3m", "share_of_atoms": 0.5, "formation_energy_eV_per_atom": -1.564, "structure_is_from": "the Materials Project"}, {"formula": "Sr2NAt", "space_group": "P6_3/mmc", "share_of_atoms": 0.5, "formation_energy_eV_per_atom": -1.217, "structure_is_by_analogy": true}], "energy_above_that_mixture_meV_per_atom": 4}, "structure": {"cell": {"a": 3.975, "c": 45.403}, "sites": [["Sr", "6c", 0, 0, 0.1163], ["Sr", "6c", 0, 0, 0.3916], ["N", "6c", 0, 0, 0.246], ["At", "3a", 0, 0, 0], ["Br", "3b", 0, 0, 0.5]], "relaxed_in": "r²SCAN+rVV10", "before_relaxation": {"source": "a guess, made by putting other elements into another crystal's structure, with its cell estimated from like compounds, by learned potentials and a fit to DFT's volumes", "space_group": "R-3m", "cell": {"a": 4.007, "c": 45.811}, "sites": [["Sr", "6c", 0, 0, 0.1164], ["Sr", "6c", 0, 0, 0.3923], ["N", "6c", 0, 0, 0.2453], ["At", "3a", 0, 0, 0], ["Br", "3b", 0, 0, 0.5]]}}, "notes_on_the_results": {"notes": ["Through its 3 N and 3 Br, Sr1 shares edges with 12 Sr, and corners with 6 Sr (Sr–N/Br–Sr 180°). Through its 3 N, Sr2 shares edges with 3 Sr, and corners with 9 Sr (Sr–N–Sr 97 to 180°). That count leaves out At.", "The formation energy is relative to fcc Sr (ferromagnetic in r²SCAN+rVV10, unlike the real metal; the moments lower that metal by about 8 meV per Sr atom), N₂ molecules, solid At₂ (a calculated form, as the solid has never been made) and solid Br₂.", "The relaxed crystal is itself among the listed phases, one built by analogy with a form of Sr₄N₂IBr.", "No moments survive from a start with parallel spins.", "The band gap is indirect, from the zone-boundary point k = (0, 0.5, 1) to Γ. The least direct gap lies at the zone-boundary point k = (0, 0.5, 1). Here k is in the reciprocal axes of the conventional cell."]}, "run_times": {"relaxation_and_ground_state": ["The learned potential PET-MAD, first guess at the structure, which DFT may not use (8 atoms): 12 s on 4 vCPUs (Intel Xeon).", "Our DFT code, r²SCAN+rVV10 single point, 3 runs (8 atoms): from 23 s (49 k-points) to 54 s (49 k-points, spin-polarised) on 4 vCPUs (Intel Xeon), summing to 1.8 min.", "Our DFT code, r²SCAN+rVV10 relaxation (8 atoms, 49 k-points, 8 steps): 82 s on 4 vCPUs (Intel Xeon).", "Our DFT code, r²SCAN+rVV10 single point with band energies, 3 runs (8 atoms, 49 k-points): from 13 s (bands at 23 k-points) to 33 s (bands at 51 k-points) on 4 vCPUs (Intel Xeon), summing to 72 s.", "Our DFT code, r²SCAN+rVV10+SOC single point with band energies, 2 runs (8 atoms, 49 k-points): 23 s (bands at 8 k-points) and 38 s (with a search for the band edges over many further k-points) on 16 vCPUs.", "Together these used 35 vCPU-minutes."]}}